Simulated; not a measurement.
{"formula": "EuPtSn", "space_group": "Pnma", "property": "altermagnetism and spin splitting", "method": {"name": "r²SCAN", "program": "dft", "known_error": "Its classing of a given order agreed with a second analysis for all 137 antiferromagnets in our tests, so it is as sure as the calculated order and structure."}, "notes": ["In the calculated order, spins are opposed in half of the Eu–Eu pairs at 3.83 Å and in all at 3.88 Å. The real crystal's pattern can be another.", "The values leave out spin–orbit coupling.", "The remaining notes are on the crystal's structure and ground state.", "r²SCAN puts Eu's filled 4f levels too high, which narrows the gap of a compound of divalent Eu or closes it, and its volume can be 5% too small.", "r²SCAN can choose the wrong magnetic order in a metal."], "caution": "The crystal's structure or ground state is in some doubt; see the notes after the results.", "structure": {"cell": {"a": 7.507, "b": 4.686, "c": 7.962}, "sites": [["Eu", "4c", 0.019, 0.25, 0.1894], ["Pt", "4c", 0.2941, 0.25, 0.9014], ["Sn", "4c", 0.1695, 0.25, 0.5788]], "relaxed_in": "r²SCAN", "starting_structure": "a calculated one from the Materials Project"}, "values": {"is_altermagnet": false, "largest_spin_moment_within_a_sphere_μB": 6.75, "best_other_order_less_best_altermagnet_meV_per_magnetic_atom": -9.8}, "ground_state": {"method": "r²SCAN", "program": "dft", "energy_above_hull_meV_per_atom": 0, "magnetic_order": "antiferromagnetic"}, "notes_on_the_results": {"notes": ["It isn't an altermagnet, since a translation takes one spin's atoms to the other's, which makes the two spins' bands the same at every k-point. Of the orders that were searched, the best altermagnet lies 9.8 meV per Eu higher. That compares the best order of each sort on the structure and k-points of the search's rougher runs, and so leaves out what each gains by relaxing.", "The remaining notes are on the crystal's structure and ground state.", "Learned potentials relaxed some other structures of this formula and put them higher, and DFT didn't calculate them, so one may still be lower.", "Spin–orbit coupling takes the ground state's density of states at the Fermi level from 0.69 to 1.12 per eV per atom. So large a change may come from a sharp peak, and is then unreliable."]}}